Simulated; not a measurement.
{"formula": "BaMg2(AsO4)2", "space_group": "R-3", "property": "Raman spectrum", "method": {"name": "harmonic modes at Γ, from force constants, Born charges and Raman tensors by perturbation theory in r²SCAN, with Placzek's formula for a powder's areas at 532 nm and 300 K, off resonance", "program": "The DFT code, with our own scripts for the modes, their symmetries and their areas", "known_error": "In our tests on 40 insulators, half of 110 measured Raman lines were met within 1.4%, and nine in ten within 7%; the line of largest area was the one that is measured strongest in 8 of 10 crystals (whose spectra we took from memory), and no efficiency was set against a measured one."}, "notes": ["Strongest means of largest area. Widths aren't calculated, and a narrow line may stand taller.", "Only a few kinds of bond are examined in naming a mode's motion, so it may also stretch others.", "The remaining notes are on the crystal's structure and ground state.", "The gap in r²SCAN is typically 20 to 30% too narrow, by our tests."], "structure": {"cell": {"a": 5.004, "c": 23.409}, "sites": [["Ba", "3a", 0, 0, 0], ["Mg", "6c", 0, 0, 0.1702], ["As", "6c", 0, 0, 0.4262], ["O", "6c", 0, 0, 0.3553], ["O", "18f", 0.0047, 0.3499, 0.2171]], "relaxed_in": "r²SCAN", "starting_structure": "a calculated one, made by putting other elements into a structure from the Materials Project or the Crystallography Open Database and relaxing it with the learned potential PET-OMat"}, "values": {"lines_allowed_by_symmetry": 12, "strongest_line_cm-1": 829, "strongest_line_percent_of_area": 46, "strongest_line_efficiency_1e-9_per_cm_per_sr": 150, "total_efficiency_1e-9_per_cm_per_sr": 320, "lines": [{"frequency_cm-1": 161, "symmetry": "Eg", "area_percent_of_strongest": 10, "kinetic_energy_and_motion": "As 59%, O 41%; shifts AsO₄ groups"}, {"frequency_cm-1": 199, "symmetry": "Ag", "area_percent_of_strongest": 14, "kinetic_energy_and_motion": "As 71%, O 29%; shifts AsO₄ groups"}, {"frequency_cm-1": 210, "symmetry": "Eg", "area_percent_of_strongest": 7, "kinetic_energy_and_motion": "O 97%; turns AsO₄ groups"}, {"frequency_cm-1": 222, "symmetry": "Ag", "area_percent_of_strongest": "<1", "kinetic_energy_and_motion": "Mg 78%, O 22%"}, {"frequency_cm-1": 348, "symmetry": "Eg", "area_percent_of_strongest": 22, "kinetic_energy_and_motion": "O 74%, Mg 20%; bends AsO₄ groups"}, {"frequency_cm-1": 389, "symmetry": "Eg", "area_percent_of_strongest": 5, "kinetic_energy_and_motion": "Mg 50%, O 48%"}, {"frequency_cm-1": 399, "symmetry": "Ag", "area_percent_of_strongest": "<1", "kinetic_energy_and_motion": "O 78%, Mg 22%; turns AsO₄ groups"}, {"frequency_cm-1": 463, "symmetry": "Ag", "area_percent_of_strongest": 22, "kinetic_energy_and_motion": "O 94%; bends AsO₄ groups"}, {"frequency_cm-1": 466, "symmetry": "Eg", "area_percent_of_strongest": 7, "kinetic_energy_and_motion": "O 56%, Mg 28%, As 16%; bends AsO₄ groups"}, {"frequency_cm-1": 797, "symmetry": "Eg", "area_percent_of_strongest": 22, "kinetic_energy_and_motion": "O 85%; stretches As–O antisymmetrically"}, {"frequency_cm-1": 829, "symmetry": "Ag", "area_percent_of_strongest": 100, "kinetic_energy_and_motion": "O 99%; stretches As–O symmetrically"}, {"frequency_cm-1": 908, "symmetry": "Ag", "area_percent_of_strongest": 10, "kinetic_energy_and_motion": "O 78%, As 22%; stretches As–O antisymmetrically"}], "optical_modes_by_where_symmetry_allows_them": {"Raman": "6Ag + 6Eg", "infrared": "6Au + 6Eu"}, "mean_electronic_permittivity": 2.99}, "ground_state": {"method": "r²SCAN", "program": "dft", "energy_above_hull_meV_per_atom": 0, "magnetic_order": "none"}, "notes_on_the_results": {"notes": ["In the vibration at 829 cm⁻¹, with the largest move of an atom taken as 0.1 Å, the first-order changes of length include +0.05 to +0.10 Å for As–O (1.66 to 1.71 Å long, and changing most at 1.71) and −0.07 to −0.06 Å for Mg–O (2.06 to 2.08 Å long).", "For the three strongest lines, the sites with at least 15% of the kinetic energy are: O2 (88%) in the Ag line at 829 cm⁻¹; O2 (85%) in the Eg line at 797 cm⁻¹; O2 (91%) in the Ag line at 463 cm⁻¹. An element's sites are numbered in the structure's order.", "A separate calculation of its harmonic spectrum, by frozen waves, found no imaginary mode at its own wavevectors."]}, "run_times": {"this_property": ["r²SCAN DFPT Γ-point phonons, permittivity and Born charges with their ground state (13 atoms, 64 k-points, further k-points of its own for the field's response): 33 s on 16 vCPUs (Intel Xeon).", "r²SCAN DFPT Raman tensors and χ⁽²⁾ with their ground state (13 atoms, 3×3×3 k-mesh, 5×5×5 k-mesh for the density and further k-points of its own for the field's response): 28 s on 16 vCPUs (Intel Xeon).", "Together these used 16 vCPU-minutes."]}}